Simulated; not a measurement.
{"film": "amorphous In–Ga oxide (In:Ga = 1:2)", "defect": "one added H", "series": "Added H atoms in amorphous In–Ga oxide (In:Ga = 1:2), from site to site", "method": "Plane-wave PAW DFT in our DFT code, at the one k-point (¼, ¼, ¼) and at the film's own fixed lattice. r²SCAN found the structures, with the middle of a smooth cutoff at 330 eV in the searches and then at 540 eV. HSE06, DD-PBE0 and HISS are single points at those structures, at 510 eV. DD-PBE0 has 1/ε∞ = 0.284 of exact exchange, by the film's calculated ε∞, and HISS is a double range-separated hybrid. An even number of electrons was relaxed without spin, and then tested for a lower magnetic state in r²SCAN, but in the hybrids only at saddles with a narrow gap. \"HSE06, relaxed\" is no single point, but has each structure converged again in HSE06. At each charge DFT relaxed starting structures about the site, and for a full shell that stayed there a learned potential proposed more. The lowest form at the site was taken, which needn't be the lowest in the cell. Where hops were searched, it then settled, step by step, into any lower minimum that it reaches with its electrons kept, either over less than 0.2 eV or, if that minimum is no hop away, by a way no higher than its lowest hop. Values are for the settled form unless they say otherwise. H was searched throughout one sphere, of radius 3.5 Å about an O, so its forms lie at different places. At +1 it's a hydroxyl. At −1 it was searched as H⁻ on metal, and separately as a hydroxyl beside two electrons that metals trap within 4.2 Å of the H, and a level takes the lower of those in each method unless it says otherwise. That second search mostly began by drawing two metals together as the O between them made way. It had no learned potential, hops or settling, so how fast its form arises is unknown, and charge 0 wasn't started from it. A formation energy has the Fermi level at the conduction edge, counts O from ½O₂ and H from ½H₂ at rest, and has Kumagai and Oba's correction for a charge's images. A level (q/q′) is the Fermi level at which those charges tie. Levels are counted from the same method's conduction edge in the perfect cell, with its atoms at rest, so a negative one is in the gap and a positive one in the band. That edge is at Γ, from a 2×2×2 mesh. Electrons that spread over more than a quarter of the atoms are the band's, and give no value. Atoms' shares and charges, lengths and harmonic wavenumbers are r²SCAN's. A free energy adds the ideal gas and three modes for each atom that comes or goes, and no other change in the film's vibrations or edges. To see whether the glass itself had relaxed, each full shell's form was undone, with any missing O put back in the best of up to 25 holes. A form one hop away wasn't, and may include such a gain. It's the end of one of the lowest few hops, and others may end lower. In, Ga and Zn count as bonded to O within 2.65, 2.35 and 2.5 Å, and to H within 2.45, 2.2 and 2.25. A bond to O is broken or made if it passes that by 0.15 Å on both sides. Coordinates are in Å from the O, the vacant site, the H or the middle of two H.", "film's_making": "The film is modelled by 8 cubic, periodic and stoichiometric cells of 180 atoms, with no surface and no hydrogen of their own. A learned potential cooled each from a melt, at 10 K/ps from 1,900 to 700 K, at no pressure. r²SCAN relaxed the cells to zero pressure, though a cube keeps a shear stress of about 1 GPa, and aged them: it put a vacancy (neutral, and +2) or a proton at each O, or a hydride beside each metal atom, relaxed, undid that and relaxed again, and kept any form that was over 0.04 eV lower with no O–O or metal–metal bond. A wider search can still find lower ones. A sputtered or ALD film isn't made so, and its structure may differ.", "known_errors": "At 34 sites r²SCAN's search was repeated with twice the effort and another seed. Of their 60 forms, 49 kept their energy within 0.05 eV. Seven came out lower, by up to 0.4 eV (about 30% of r²SCAN's gap), and four higher, by up to 0.75. Forms in five compositions were relaxed again in cells eight times as large, in r²SCAN at the lower cutoff and with no new search. Some bare vacancies then gave their electrons to the band, and fell by 0.4 to 1.5 eV (30% of r²SCAN's gap or more), so the small cell can hold forms that a film wouldn't. They were all three neutral ones whose filled level lay within 0.3 eV of the conduction edge, three of 13 from there to 0.7, and seven of nine at +1 within 0.6, but none of 13 deeper forms. With electrons kept at the defect, 39 levels moved by 0.05 eV (root mean square; 4% of that gap), and 81 formation energies by 0.06, but 20 others, in which more than five atoms move over 0.5 Å, by 0.18 (15%). At the same structures, 16 r²SCAN levels differed in VASP by 0.04 eV, and 40 formation energies by 0.07 (root mean squares; 3 and 5% of the gap). From each method's conduction edge, 29 levels lay on average 0.57 eV higher in r²SCAN than in the RPA with G₀W₀'s edge, and 0.40 higher in HSE06 (19 and 14% of G₀W₀'s gap). DD-PBE0's and HISS's differed from the RPA's by 2 and 5% of it (root mean squares), though their gaps are 17% wider. Those tests were made before the hydroxyl was searched at −1. With about twice the starts its energy stayed within 0.05 eV at 17 of 24 sites, fell at six, by up to 0.3 eV (about 25% of r²SCAN's gap), and rose at one, by 0.4. A site then also starts from the whole cell's other minima, which lowered about one in eight, by a median of 0.3 eV and up to 1.2. Others may be missed by as much. In cells eight times as large, 20 forms with two electrons trapped beside one H were relaxed again too. Five of the nine whose filled level lay over r²SCAN's conduction edge or within 0.3 eV of it gave them to the band, but none of 11 deeper ones. With their electrons kept, their levels moved by 0.05 eV (root mean square; 3% of r²SCAN's gap). With the hydroxyl, 13 r²SCAN levels differed in VASP by 0.02 eV (2% of the gap), and 11 lay on average 0.57 eV over the RPA's, HSE06's 0.36 over, DD-PBE0's 0.04 under and HISS's 0.06 over (19, 12, 1 and 2% of G₀W₀'s gap). The correction for images puts its whole charge at the H, which by a model of two point charges lowers its level by about 0.02 eV.", "lab_check": "We found no measured thermodynamic level or formation energy of this defect in an amorphous film, so those and their trends with composition are unchecked. r²SCAN and HSE06 make H a shallow donor in crystalline ZnO, In₂O₃ and β-Ga₂O₃, as H or muonium is observed to be, while DD-PBE0 and HISS put its (+1/−1) level 0.3 eV under β-Ga₂O₃'s conduction edge. In dense amorphous InGaZnO₄ each method makes the lowest H⁺ stabler than the lowest H⁻ up to the conduction edge, in all eight cells, and in HSE06 no neutral atom was stable at any of 58 sites, as measured carriers and muons imply. A hydroxyl beside two trapped electrons, which was searched after that check, is stabler than the cell's lowest H⁺ at the edge in one of them in DD-PBE0 and HISS, and in none in r²SCAN or HSE06. With no bar set, H⁻'s filled level there (at the 50 or so sites where it stood out from the valence band) was on average 27% shallower in HSE06 than a measured state that grows with H but may be OH's, and 3 to 6% deeper in HISS and DD-PBE0. Five of hydrogen's harmonic wavenumbers in crystalline ZnO and In₂O₃ were 5.3% from measured ones in r²SCAN (root mean square, with the stretches' anharmonicity taken out), which just misses our bar of 5%. HSE06's gap of amorphous InGaZnO₄ is 21% under measured ones, and DD-PBE0's and HISS's are 8 to 9% over.", "cell": {"atoms": "In24 Ga48 O108", "side_Å": 13.1, "film's_density_g/cm³": 5.82}, "site": "cell 2, site 131, an O that was chosen at random, apart from its cell's others", "cell's_gap_eV": {"r²SCAN": 1.99, "HSE06": 3.05, "DD-PBE0": 4.08, "HISS": 4.0, "HSE06, relaxed": 3.09}, "calculated_static_permittivity_in_the_correction": 12.8, "charges": [{"charge": "+1", "starting_structures": "61, of which 14 went to another place or bonding", "hydrogen_is": "a hydroxyl", "hydrogen": [{"nearest_O_Å": 0.98, "next_O_Å": 1.88, "between_those_O_Å": 2.86, "nearest_O's_metals": "In at 2.13 Å (6 O), In at 2.17 Å (6 O)", "Bader_charge_e": 0.59}], "from_the_chosen_site_Å": 2.68, "film's_change": {"furthest_move": "O by 0.96 Å", "move_over_0.5_Å": "2 O and 1 In", "bonds_broken": "2 In–O and 1 Ga–O", "bonds_made": "1 In–O"}, "atoms_within_3.5_Å_xyz": "H 0.00 0.00 0.00; O 0.60 -0.46 -0.62; O -1.16 0.67 1.32; Ga -1.30 -1.14 1.72; In 2.40 0.65 -0.33; O -2.01 0.37 -1.46; Ga -2.18 1.46 0.04; In -0.16 -2.43 -1.11; O -1.82 -1.98 0.18; O 1.52 1.93 1.25; Ga -0.64 1.08 -2.50; O 1.07 1.91 -1.79; O 0.23 -1.72 2.57; O 2.93 -0.78 1.32; O -1.48 3.03 -0.58; O 1.39 -3.16 0.28", "H's_wavenumbers_cm⁻¹": [3412, 1129, 800], "formation_energy_eV": {"r²SCAN": -0.89, "HSE06": -0.69, "DD-PBE0": -0.26, "HISS": -0.34, "HSE06, relaxed": -0.66}, "of_which_the_images'_correction_in_r²SCAN_eV": 0.1, "to_add_for_a_free_energy_eV": {"for its H, against 0.05 bar of H₂": {"100 °C": 0.45}}}, {"charge": "0", "searched_without": "any start from the hydroxyl beside trapped electrons, which with one electron may be a form too, and the lowest", "starting_structures": "3, of which 3 gave electrons to the conduction band", "no_form": "r²SCAN found none here, and the hybrids weren't tried."}, {"charge": "−1", "searched_as": "H⁻ on metal", "starting_structures": "45, of which 6 went to another place or bonding and 12 gave electrons to the conduction band", "hydrogen_is": "H on metal", "hydrogen": [{"nearest_O_Å": 2.433, "its_metals": "Ga at 1.81 Å (4 O), In at 1.87 Å (5 O)", "Bader_charge_e": -0.48}], "from_the_chosen_site_Å": 2.64, "film's_change": {"furthest_move": "O by 0.63 Å", "move_over_0.5_Å": "1 O and 1 In", "bonds_broken": "1 In–O", "bonds_made": "1 In–O"}, "atoms_within_3.5_Å_xyz": "H 0.00 0.00 0.00; Ga -1.45 -0.48 0.97; In 1.41 0.84 -0.91; O 0.16 -0.05 -2.43; O -1.80 1.35 0.94; O -0.22 -1.37 2.05; O 2.50 -0.19 0.71; O -2.22 -1.42 -0.44; In -0.63 -1.94 -1.76; O 0.93 -2.55 -0.35; O 1.15 2.51 0.63; Ga 1.48 -1.99 1.41; O -2.46 0.94 -1.99; Ga -2.61 2.04 -0.52; O 0.65 2.47 -2.30; Ga 0.09 2.75 2.16", "H's_wavenumbers_cm⁻¹": [1585, 835, 758], "highest_filled_Kohn–Sham_level_with_over_8%_on_H,_where_near_or_over_the_valence_edge_eV": {"r²SCAN": -1.25, "HSE06": -2.1, "DD-PBE0": -3.09, "HISS": -2.9, "HSE06, relaxed": -2.1}, "formation_energy_eV": {"r²SCAN": 1.59, "HSE06": 1.45, "DD-PBE0": 1.01, "HISS": 1.11, "HSE06, relaxed": 1.41}, "of_which_the_images'_correction_in_r²SCAN_eV": 0.1, "a_lower_form_one_hop_away": {"hop": "H moves among the metals", "barrier_in_r²SCAN_eV": 0.63, "formation_energy_eV": {"r²SCAN": 0.96, "HSE06": 0.68, "DD-PBE0": 0.17, "HISS": 0.05, "HSE06, relaxed": 0.65}}, "to_add_for_a_free_energy_eV": {"for its H, against 0.05 bar of H₂": {"100 °C": 0.31}}}, {"charge": "−1", "searched_as": "a hydroxyl beside two trapped electrons", "starting_structures": "97, of which 39 gave electrons to the conduction band, 26 went to another place or bonding and 6 trapped their charge elsewhere in the film", "hydrogen_is": "a hydroxyl", "hydrogen": [{"nearest_O_Å": 0.976, "next_O_Å": 2.05, "between_those_O_Å": 2.98, "nearest_O's_metals": "In at 2.11 Å (6 O), In at 2.24 Å (5 O)", "Bader_charge_e": 0.61}], "trapped_electrons": {"of_the_highest_filled_level": "In with 3 O has 28% (and gains 0.83 e), Ga with 4 O has 12% (and gains 0.31 e)", "closest_of_those_metals": "In–Ga at 2.59 Å, against 4.97 in the perfect film"}, "from_the_chosen_site_Å": 2.91, "film's_change": {"furthest_move": "In by 2.32 Å", "move_over_0.5_Å": "1 In", "bonds_broken": "3 In–O and 1 Ga–O", "bonds_made": "1 Ga–O"}, "atoms_within_3.5_Å_xyz": "H 0.00 0.00 0.00; O 0.07 0.86 -0.45; O 0.60 -1.69 0.99; O 0.06 -1.57 -1.77; In 0.02 0.28 -2.62; In 1.53 2.15 0.36; O -2.63 -0.54 0.97; Ga 1.38 -2.41 -0.85; O 2.06 0.77 2.01; Ga 1.05 -0.97 2.69; Ga -2.06 0.40 2.39; O -2.55 -0.39 -1.97; O 3.10 0.92 -0.59; O -0.58 -0.21 3.27; O -2.87 1.86 -0.67", "H's_wavenumbers_cm⁻¹": [3534, 1030, 721], "trapped_electrons'_Kohn–Sham_level_eV": {"r²SCAN": -0.38, "HSE06": -0.96, "DD-PBE0": -1.86, "HISS": -1.47, "HSE06, relaxed": -1.07}, "formation_energy_eV": {"r²SCAN": 0.7, "HSE06": 0.45, "DD-PBE0": 0.05, "HISS": 0.2, "HSE06, relaxed": 0.41}, "of_which_the_images'_correction_in_r²SCAN_eV": 0.08, "to_add_for_a_free_energy_eV": {"for its H, against 0.05 bar of H₂": {"100 °C": 0.44}}, "relaxed_at_+1,_in_r²SCAN_at_the_lower_cutoff": {"over_the_form_given_at_+1_eV": 0.69, "film's_furthest_atom_from_its_first_place_Å": 1.88}}], "level_(+1/−1)_from_the_conduction_edge_eV": {"r²SCAN": 0.79, "HSE06": 0.57, "DD-PBE0": 0.15, "HISS": 0.27, "HSE06, relaxed": 0.53}, "that_level_with_each_form_at_−1_eV": {"searched as H⁻ on metal": {"r²SCAN": 1.24, "HSE06": 1.07, "DD-PBE0": 0.63, "HISS": 0.72, "HSE06, relaxed": 1.04}, "searched as a hydroxyl beside two trapped electrons": {"r²SCAN": 0.79, "HSE06": 0.57, "DD-PBE0": 0.15, "HISS": 0.27, "HSE06, relaxed": 0.53}}, "that_level_with_the_lower_forms_one_hop_away_eV": {"r²SCAN": 0.79, "HSE06": 0.57, "DD-PBE0": 0.15, "HISS": 0.19, "HSE06, relaxed": 0.53}, "stable_charge_at_the_conduction_edge,_before_any_hop": {"r²SCAN": "+1", "HSE06": "+1", "DD-PBE0": "+1", "HISS": "+1", "HSE06, relaxed": "+1"}, "those_methods_agree_on_it": true, "notes": ["In the second form at −1, the film doesn't go back once the defect is undone, but in r²SCAN stays 1.33 eV over where it began."], "note_on_the_runs": "A run of rough relaxations has up to four, with the time of all and the steps of the longest.", "run_times": ["rough r²SCAN relaxations of a search, in our DFT code, 61 runs (180 to 181 atoms): 83 to 4,048 s each on 4 vCPUs (AMD EPYC, Intel Xeon).", "relaxations with a learned potential, and not DFT, 2 runs (181 atoms): 5 s each on one shared H100.", "r²SCAN relaxation and single point, in our DFT code, 6 runs (180 to 181 atoms): 199 to 624 s each on 8 vCPUs (AMD EPYC, Intel Xeon).", "single points in HSE06, DD-PBE0, HISS, with the search for lower states, in our DFT code, 4 runs (180 to 181 atoms): 41 to 75 s each on one H100.", "HSE06 relaxation and single point, in our DFT code, 4 runs (180 to 181 atoms): 25 to 30 s each on one H100.", "r²SCAN force constants by finite differences, in our DFT code, 3 runs (181 atoms): 400 to 619 s each on 8 vCPUs (AMD EPYC, Intel Xeon).", "the molecule H₂ in each method, in our DFT code (2 atoms): 43 s on one H200.", "rough r²SCAN relaxations of a search, in our DFT code (180 atoms): 43 s on 8 vCPUs (AMD EPYC).", "single points in r²SCAN, HSE06, DD-PBE0, HISS, with the search for lower states, in our DFT code (180 atoms): 136 s on one H100.", "single points in HSE06, with the search for lower states, in our DFT code (180 atoms): 40 s on one H100."]}